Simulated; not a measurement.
{"material": "amorphous SiO₂/largely crystalline HfO₂ with an oxide layer of 75% Sm and 25% Zr", "family": "dipole layers between amorphous silica and largely crystalline hafnia", "design": {"dopant": "Zr", "codopant": "Sm", "share": 75}, "added_cations_1e14_per_cm2": {"Sm": 5.44, "Zr": 1.81}, "method": "Learned potentials made this structure. NEP89 quenched the two films, and PET-MAD relaxed them, and then, with every mass set to 25 u, melted the middle of the stack at 5000 K, held it at 3200 K for 4.5 ps, cooled it to 1400 K in 9 ps and then to 100 K, and relaxed it. r²SCAN in our DFT code at 500 eV (PAW, Γ point, dipole correction) then relaxed it for up to 12 steps, towards 0.12 eV/Å. Atoms tagged 0 stayed where the potentials put them, and those tagged 2 moved as one body. The undoped stacks' and crystalline oxides' values were calculated beforehand in our DFT code, with the same PAW files. A threshold shift is the vacuum step of a blank, which is the same stack with a layer of HfO₂, less this stack's. The learned potential is poor for open 4f shells, so it melted Y in place of Sm, and only the DFT relaxation tells the two apart. There Sm is trivalent, with its 4f electrons held in the core, so their levels are left out of the gap.", "check_against_measurements": "This method missed its check: for six elements, differences between mean shifts were 0.32 V off, where 0.25 was allowed and predicting no change gives 0.44. That supports a large change's direction, and not its size. The other quantities are unchecked. No measured shift was compared for Sm. No measured shift was compared for Zr.", "limits": "There is no silicon channel, gate metal or fixed charge, and the layer was put at the interface by hand. The potentials have no explicit long-range electrostatics. PET-MAD's energies favour large dipoles more than r²SCAN's do, so it probably exaggerates differences between layers. The slab's free faces can set its gap. The melt's height is fixed by an assumed volume for each oxide, which the added thickness mostly repeats.", "note": "This is one small glass. Its step scatters from glass to glass by 0.6 to 1.2 V, depending on the layer, so only the mean of many is a prediction. A state's shares are as our DFT code divides it among the atoms, and another division would give other shares.", "caution": "Some of these results are doubtful; see the notes after them.", "zero_of_the_shifts": "The blank only adds HfO₂ to HfO₂, which should shift nothing, yet its vacuum step lies 0.26 ± 0.05 V from that of the stack with no layer, for an unknown cause. So the zero of these shifts is unsure by about that much, and those from the blank were mostly more negative than the measured ones.", "threshold_shift_of_all_cells_V": {"mean": -0.406, "standard_error": 0.067, "cells": 128, "mean_from_the_stack_with_no_layer": -0.142}, "r2SCAN": {"vacuum_step_hafnia_less_silica_eV": -0.503, "slab_gap_eV": 4.131, "highest_filled_state_shares": {"O": 0.94, "Si": 0.0, "Hf": 0.04, "Sm": 0.01, "Zr": 0.0}, "lowest_empty_state_shares": {"O": 0.36, "Si": 0.01, "Hf": 0.14, "Sm": 0.01, "Zr": 0.48}, "threshold_shift_V": -1.105, "largest_force_left_eV_per_angstrom": 0.085, "dopants": {"Sm": {"effective_coordination_number": 5.61, "oxygen_bond_angstrom": 2.333, "share_of_its_oxygens_on_Si": 0.32, "share_of_its_oxygens_on_Hf": 0.71}, "Zr": {"effective_coordination_number": 4.4, "oxygen_bond_angstrom": 2.025, "share_of_its_oxygens_on_Si": 0.11, "share_of_its_oxygens_on_Hf": 0.78}}, "Si_O_Si_bridges": 44, "oxygens_on_one_Si": 8, "O_O_bonds": 0}, "structure_from_the_learned_potentials": {"cell_angstrom": [10.5, 10.5, 29.0], "elements": "O O O Si O Si O Si O O O Si Si O Si O Si O O Si O O O Si Si O O O Si Si O Si O Si O Si O Si O Si O O Si O Si O O O O Si O O O O O O O O O O Si O Si O Si O O O O O Si O Hf Hf O Hf O O O O O O Hf O Hf Hf O Hf O Hf O O O O O Hf Hf Hf O O Hf O Hf O O O O Hf Hf O O O Hf O O O Hf O O Hf O O O Hf O O O O O O Hf O Hf O O O Hf O O Hf O O Hf O Sm Sm O Sm O O Zr Sm O O O O Zr O O Sm Sm O O O O", "tags": "111010011010001111101001000000111001010101100100101101010011110010001110222112122122121111221112111212121121212122121122212221212111212212121221111111111111111111111", "positions_angstrom": [[2.672, 6.021, 10.034], [5.352, 1.135, 13.812], [4.647, 0.08, 9.81], [3.048, 6.274, 8.456], [5.82, 6.075, 9.946], [3.704, 4.766, 5.991], [3.866, 1.414, 7.502], [6.684, 0.163, 13.678], [3.378, 7.848, 15.3], [5.513, 8.206, 5.377], [6.613, 4.744, 12.116], [8.765, 9.824, 6.309], [5.03, 0.634, 8.318], [2.208, 0.648, 5.553], [3.546, 9.843, 10.802], [6.582, 10.092, 12.122], [5.685, 7.388, 8.98], [0.615, 9.014, 12.652], [8.941, 1.765, 9.637], [8.962, 6.721, 6.5], [4.325, 5.988, 12.157], [8.94, 5.704, 7.78], [10.147, 10.12, 5.465], [2.943, 6.696, 11.509], [7.987, 1.631, 8.296], [7.657, 6.452, 5.53], [0.04, 3.918, 8.937], [5.44, 9.821, 7.427], [5.764, 9.775, 5.82], [8.961, 4.293, 8.577], [3.595, 8.288, 11.397], [7.08, 8.719, 11.39], [0.998, 1.442, 9.023], [3.611, 1.467, 5.901], [2.461, 5.691, 5.388], [5.813, 6.013, 11.539], [8.666, 0.412, 7.499], [9.731, 2.136, 12.459], [1.766, 6.825, 7.635], [0.991, 10.32, 9.096], [6.324, 6.992, 7.574], [8.195, 4.468, 10.013], [3.719, 1.025, 13.529], [6.371, 1.542, 8.369], [6.106, 6.777, 5.968], [8.661, 8.65, 11.573], [8.414, 3.063, 7.647], [5.112, 5.533, 5.565], [2.286, 9.804, 9.855], [1.471, 6.856, 6.026], [6.484, 8.532, 9.864], [10.317, 9.769, 10.057], [4.819, 0.511, 5.225], [2.865, 0.353, 14.717], [8.879, 8.308, 6.905], [3.408, 2.616, 13.832], [3.632, 4.993, 7.612], [3.628, 3.132, 5.579], [1.815, 6.349, 12.562], [0.271, 2.652, 11.286], [10.006, 9.597, 11.667], [6.437, 7.406, 12.202], [1.202, 9.896, 5.971], [1.726, 8.403, 5.492], [8.183, 4.349, 11.659], [1.096, 9.805, 7.576], [4.09, 7.516, 8.655], [7.354, 10.024, 5.492], [8.267, 2.799, 12.136], [3.458, 0.331, 12.099], [10.462, 2.458, 9.712], [10.402, 6.494, 5.759], [4.085, 9.346, 23.341], [9.342, 9.342, 23.353], [5.232, 0.593, 23.775], [8.196, 9.221, 19.636], [1.721, 4.144, 20.049], [0.306, 2.341, 21.957], [1.792, 6.058, 17.982], [5.558, 5.845, 21.956], [5.228, 4.096, 23.77], [7.838, 0.964, 14.412], [4.081, 5.843, 23.341], [8.088, 2.342, 21.77], [5.729, 7.498, 18.147], [1.423, 0.593, 22.239], [6.791, 3.968, 20.05], [8.075, 8.606, 15.777], [1.877, 4.194, 15.666], [0.4, 7.753, 18.589], [0.309, 9.343, 21.958], [8.083, 5.845, 21.77], [1.442, 0.808, 20.012], [9.449, 3.965, 19.594], [4.094, 0.628, 19.677], [1.418, 7.592, 22.235], [5.686, 3.99, 18.147], [3.021, 2.244, 19.731], [4.288, 7.405, 19.787], [2.792, 0.598, 23.714], [2.435, 2.296, 15.812], [10.485, 7.588, 23.768], [3.085, 5.781, 19.587], [5.228, 7.594, 23.772], [6.974, 4.084, 15.359], [7.418, 0.551, 20.038], [8.046, 0.594, 23.732], [3.378, 9.254, 19.453], [4.083, 2.343, 23.343], [2.109, 2.329, 17.887], [2.831, 5.84, 21.752], [4.666, 9.084, 17.948], [1.419, 4.091, 22.236], [2.837, 9.354, 21.754], [4.198, 3.911, 19.479], [5.563, 9.346, 21.962], [8.127, 2.42, 19.514], [4.454, 2.984, 16.427], [2.788, 4.095, 23.71], [9.34, 2.339, 23.353], [0.303, 5.84, 21.953], [6.866, 7.658, 19.988], [8.043, 7.594, 23.727], [6.673, 4.094, 22.252], [10.485, 4.09, 23.771], [7.533, 8.72, 17.727], [2.836, 2.341, 21.752], [9.637, 1.851, 18.102], [2.789, 7.595, 23.704], [9.89, 9.62, 18.575], [0.698, 0.568, 18.124], [1.744, 7.538, 20.08], [9.337, 5.84, 23.352], [6.964, 5.551, 17.981], [8.042, 4.093, 23.726], [8.092, 9.351, 21.771], [2.787, 6.068, 16.1], [10.489, 0.59, 23.774], [9.551, 7.666, 20.042], [6.678, 0.595, 22.256], [7.026, 2.587, 17.842], [5.562, 2.344, 21.963], [6.673, 7.594, 22.253], [4.35, 5.833, 17.714], [9.188, 2.018, 15.734], [1.291, 8.909, 14.7], [1.069, 6.757, 15.315], [8.371, 5.825, 19.668], [0.773, 1.204, 16.111], [4.374, 5.348, 14.848], [8.178, 5.497, 16.27], [5.192, 7.414, 14.365], [9.629, 4.12, 16.154], [8.76, 6.877, 15.008], [6.412, 7.126, 16.089], [9.252, 5.236, 12.421], [5.203, 3.597, 14.704], [9.586, 0.542, 12.293], [6.558, 9.267, 14.531], [0.35, 5.228, 13.861], [0.417, 4.162, 18.07], [9.853, 9.382, 15.684], [1.857, 9.28, 18.03], [9.646, 6.241, 17.812], [10.291, 2.719, 13.856]]}, "structure_after_r2SCAN": {"cell_angstrom": [10.5, 10.5, 29.0], "elements": "O O O Si O Si O Si O O O Si Si O Si O Si O O Si O O O Si Si O O O Si Si O Si O Si O Si O Si O Si O O Si O Si O O O O Si O O O O O O O O O O Si O Si O Si O O O O O Si O Hf Hf O Hf O O O O O O Hf O Hf Hf O Hf O Hf O O O O O Hf Hf Hf O O Hf O Hf O O O O Hf Hf O O O Hf O O O Hf O O Hf O O O Hf O O O O O O Hf O Hf O O O Hf O O Hf O O Hf O Sm Sm O Sm O O Zr Sm O O O O Zr O O Sm Sm O O O O", "tags": "111010011010001111101001000000111001010101100100101101010011110010001110222112122122121111221112111212121121212122121122212221212111212212121221111111111111111111111", "positions_angstrom": [[2.632, 5.993, 10.003], [5.195, 1.178, 13.547], [4.61, 0.052, 9.781], [3.048, 6.274, 8.456], [5.769, 5.986, 9.869], [3.704, 4.766, 5.991], [3.866, 1.414, 7.502], [6.462, 0.119, 13.498], [3.108, 7.768, 15.31], [5.513, 8.206, 5.377], [6.489, 4.588, 12.013], [8.765, 9.824, 6.309], [5.03, 0.634, 8.318], [2.208, 0.648, 5.553], [3.513, 9.76, 10.734], [6.428, 9.972, 11.985], [5.671, 7.336, 8.966], [0.555, 8.936, 12.615], [8.963, 1.747, 9.614], [8.962, 6.721, 6.5], [4.284, 5.899, 12.074], [8.94, 5.704, 7.78], [10.147, 10.12, 5.465], [2.904, 6.649, 11.477], [7.987, 1.631, 8.296], [7.657, 6.452, 5.53], [0.04, 3.918, 8.937], [5.44, 9.821, 7.427], [5.764, 9.775, 5.82], [8.961, 4.293, 8.577], [3.621, 8.228, 11.4], [7.041, 8.619, 11.328], [1.034, 1.391, 9.095], [3.611, 1.467, 5.901], [2.461, 5.691, 5.388], [5.772, 5.908, 11.459], [8.666, 0.412, 7.499], [9.687, 2.057, 12.386], [1.766, 6.825, 7.635], [0.988, 10.263, 9.102], [6.324, 6.992, 7.574], [8.144, 4.433, 9.973], [3.557, 0.997, 13.366], [6.371, 1.542, 8.369], [6.106, 6.777, 5.968], [8.612, 8.594, 11.539], [8.414, 3.063, 7.647], [5.112, 5.533, 5.565], [2.275, 9.619, 9.773], [1.471, 6.856, 6.026], [6.484, 8.473, 9.799], [10.293, 9.677, 10.003], [4.819, 0.511, 5.225], [2.846, 0.27, 14.607], [8.879, 8.308, 6.905], [3.148, 2.557, 13.641], [3.632, 4.993, 7.612], [3.628, 3.132, 5.579], [1.803, 6.316, 12.545], [0.243, 2.669, 11.274], [9.971, 9.515, 11.611], [6.429, 7.282, 12.1], [1.202, 9.896, 5.971], [1.726, 8.403, 5.492], [8.079, 4.254, 11.605], [1.096, 9.805, 7.576], [4.09, 7.516, 8.655], [7.354, 10.024, 5.492], [8.223, 2.711, 12.052], [3.272, 0.284, 11.965], [10.478, 2.445, 9.7], [10.402, 6.494, 5.759], [3.831, 9.113, 23.149], [9.088, 9.108, 23.161], [4.978, 0.36, 23.583], [7.957, 9.008, 19.475], [1.524, 3.911, 19.875], [0.052, 2.108, 21.764], [1.573, 5.878, 17.877], [5.304, 5.612, 21.764], [4.974, 3.862, 23.578], [7.685, 0.872, 14.112], [3.827, 5.609, 23.148], [7.834, 2.108, 21.578], [5.46, 7.33, 17.98], [1.169, 0.36, 22.046], [6.536, 3.697, 19.806], [7.745, 8.563, 15.64], [1.687, 4.035, 15.623], [0.147, 7.552, 18.417], [0.055, 9.109, 21.766], [7.829, 5.611, 21.577], [1.263, 0.525, 19.809], [9.231, 3.689, 19.445], [3.89, 0.387, 19.519], [1.164, 7.358, 22.042], [5.478, 3.764, 17.888], [2.83, 2.003, 19.556], [4.03, 7.211, 19.619], [2.538, 0.364, 23.522], [2.265, 2.127, 15.665], [10.231, 7.354, 23.576], [2.878, 5.544, 19.429], [4.974, 7.36, 23.58], [6.712, 4.033, 15.111], [7.171, 0.338, 19.845], [7.792, 0.36, 23.54], [3.088, 9.04, 19.279], [3.829, 2.109, 23.151], [1.94, 2.071, 17.71], [2.577, 5.606, 21.56], [4.371, 8.888, 17.767], [1.165, 3.858, 22.044], [2.583, 9.12, 21.561], [3.978, 3.67, 19.222], [5.309, 9.112, 21.769], [7.894, 2.185, 19.305], [4.292, 2.843, 16.209], [2.534, 3.861, 23.517], [9.086, 2.105, 23.161], [0.049, 5.607, 21.761], [6.595, 7.461, 19.808], [7.789, 7.36, 23.534], [6.419, 3.86, 22.06], [10.231, 3.856, 23.579], [7.253, 8.562, 17.587], [2.582, 2.107, 21.56], [9.458, 1.64, 17.934], [2.535, 7.362, 23.512], [9.663, 9.438, 18.48], [0.485, 0.33, 17.931], [1.501, 7.373, 19.9], [9.083, 5.606, 23.16], [6.69, 5.362, 17.707], [7.788, 3.859, 23.534], [7.838, 9.117, 21.578], [2.57, 5.955, 16.027], [10.235, 0.357, 23.581], [9.31, 7.456, 19.87], [6.424, 0.361, 22.064], [6.9, 2.41, 17.55], [5.308, 2.11, 21.77], [6.419, 7.361, 22.061], [4.116, 5.644, 17.557], [8.933, 1.817, 15.627], [1.062, 8.932, 14.798], [0.82, 6.664, 15.321], [8.113, 5.585, 19.445], [0.656, 0.936, 15.916], [4.078, 5.264, 14.71], [7.937, 5.434, 16.028], [4.85, 7.398, 14.156], [9.364, 4.035, 15.877], [8.525, 6.902, 14.87], [6.143, 7.034, 15.896], [9.067, 5.202, 12.38], [4.959, 3.552, 14.466], [9.566, 0.48, 12.164], [6.215, 9.302, 14.434], [0.227, 5.083, 13.81], [0.218, 3.948, 17.847], [9.462, 9.464, 15.686], [1.589, 9.038, 17.752], [9.413, 6.072, 17.591], [10.244, 2.569, 13.797]]}, "notes_on_the_results": {"known_limit": "Where our DFT code holds a lanthanide's 4f shell in the core, it uses pslibrary's PAW files with an added f projector. That projector was set by agreement with VASP, so a repeat in VASP isn't wholly independent. "}, "run_times": ["melt and quench of 2 cells with the learned potential PET-MAD, 64 runs (165 atoms): 2,221 to 6,675 s each on 4 vCPUs (AMD EPYC, Intel Xeon).", "r²SCAN relaxation in our DFT code, 128 runs (165 atoms): 161 to 1,222 s each on 16 vCPUs (AMD EPYC, Intel Xeon).", "HSE06 single point in our DFT code, 4 runs (165 atoms): 526 to 1,057 s each on 16 vCPUs (AMD EPYC, Intel Xeon)."]}